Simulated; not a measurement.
{"formula": "Y(CN2)F", "space_group": "P2_1/m", "property": "dielectric response", "method": {"name": "r²SCAN perturbation theory, at 0 K", "program": "dft", "known_error": "In our tests against measurements, in r²SCAN, electronic permittivities of main-group and closed-shell compounds were typically 4% too high (65 crystals), and static ones under 20 were 4% off (85, mostly measured at room temperature)."}, "notes": ["The indices and the reflectance, at normal incidence, hold well below the gap and above the vibrations, and the polarisability is by Clausius and Mossotti's relation. A single permittivity is a mean over directions, and the single index and the reflectance follow from the mean electronic permittivity. The principal indices are listed lowest first, and the birefringence is their spread.", "Tensors have x along a and y in the plane of a and b, and a Born tensor is that of the atom at its site's listed position, with a row for each direction of the field. An element's sites are numbered in the structure's order.", "The listed frequencies are harmonic, at Γ and transverse, with each degenerate set given once. Stability away from Γ wasn't calculated.", "The remaining notes are on the crystal's structure and ground state.", "The gap in r²SCAN is typically 20 to 30% too narrow, by our tests."], "caution": "Some of these results are doubtful; see the notes after them.", "values": {"static_permittivity": 10.6, "electronic_permittivity": 3.81, "ionic_permittivity": 6.77, "refractive_index": 1.95, "principal_refractive_indices": [1.731, 1.809, 2.274], "birefringence": 0.543, "reflectance_below_the_gap": 0.104, "electronic_polarisability_Å3_per_formula_unit": 7.02, "static_permittivity_tensor": [[13.0, 0, -2.06], [0, 9.68, 0], [-2.06, 0, 9.04]], "electronic_permittivity_tensor": [[5.05, 0, -0.5], [0, 3.27, 0], [-0.5, 0, 3.12]], "born_charges_e": [{"site": "Y", "mean": 4.02, "tensor": [[4.43, 0, -0.48], [0, 4.04, 0], [-0.51, 0, 3.59]]}, {"site": "C", "mean": 1.77, "tensor": [[4.72, 0, -1.19], [0, 0.1, 0], [-1.0, 0, 0.49]]}, {"site": "N1", "mean": -2.3, "tensor": [[-4.05, 0, 0.4], [0, -1.44, 0], [0.44, 0, -1.41]]}, {"site": "N2", "mean": -2.09, "tensor": [[-3.91, 0, 0.94], [0, -1.37, 0], [0.68, 0, -1.01]]}, {"site": "F", "mean": -1.39, "tensor": [[-1.19, 0, 0.32], [0, -1.33, 0], [0.39, 0, -1.66]]}], "infrared_active_frequencies_cm-1": [201, 217, 240, 250, 273, 294, 350, 422, 655, 664, 1333, 2098], "permittivity_that_each_adds": [1.1, 0.02, 2.04, 0.42, 2.49, 0.0, 0.25, 0.06, 0.05, 0.07, 0.01, 0.25], "other_optical_frequencies_cm-1": [125, 126, 201, 234, 254, 293, 312, 314, 343, 350, 389, 676, 676, 1348, 2096], "highest_polar_longitudinal_frequency_cm-1": 2248}, "structure": {"cell": {"a": 5.421, "b": 3.504, "c": 6.452, "beta": 97.38}, "sites": [["Y", "2e", 0.1443, 0.25, 0.2687], ["C", "2e", 0.3517, 0.25, 0.8318], ["N", "2e", 0.1381, 0.25, 0.8803], ["N", "2e", 0.5595, 0.25, 0.7831], ["F", "2e", 0.8346, 0.25, 0.4867]], "relaxed_in": "r²SCAN", "starting_structure": "a calculated one from the Alexandria database"}, "ground_state": {"method": "r²SCAN", "program": "dft", "energy_above_hull_meV_per_atom": 12, "magnetic_order": "none"}, "notes_on_the_results": {"notes": ["The k-mesh may be coarse for the vibrations. It wasn't refined further, since a small error in their forces would change the static permittivity by under 4%.", "Of the 6.77 that the ions add to the mean permittivity, 2.49 comes from the vibration at 273 cm⁻¹ (kinetic energy 38% Y, 37% N, 13% F and 11% C), 2.04 from that at 240 cm⁻¹ (39% Y, 28% F, 21% N and 12% C) and 1.10 from that at 201 cm⁻¹ (54% N, 25% Y and 15% C). The polar vibrations' mean frequency, weighted by what each adds and taken over inverse squares, is 253 cm⁻¹.", "The lowest optical vibration's kinetic energy is 85% Y and 11% N, and the highest one's 72% C and 28% N.", "The structure's symmetry forbids piezoelectricity."]}, "run_times": {"this_property": ["r²SCAN DFPT Γ-point phonons, permittivity and Born charges with their ground state (10 atoms, 80 k-points, further k-points of its own for the field's response): 14 s on 16 vCPUs (AMD EPYC)."]}}